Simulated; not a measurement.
{"formula": "Ba3Sn2P4", "space_group": "P2_1/c", "property": "large polarons", "method": {"name": "r²SCAN+rVV10, by Fröhlich's model and Feynman's solution of it, from the band masses, the Born charges and the vibrations at Γ, with the response to a field in r²SCAN", "program": "dft", "known_error": "In our tests on six simple semiconductors and halides, the electrons' coupling lay within 20% of the value that follows from measurements in five (listed by Devreese, arXiv:cond-mat/0004497) and was half of it in CuCl (whose measured phonon we took from memory), and holes, edges of d or f bands and compounds of Pb, Bi or Po weren't tested."}, "notes": ["Spin–orbit coupling is left out. Where an edge is made of the levels of Sn, other than s levels, it can change that carrier's mass severalfold, and the other values change with the mass.", "Masses are in electron masses, at the polar phonons' energy from each band edge, and α is the Fröhlich coupling. The model leaves out short-range forces, which can trap a carrier whatever its α.", "Here k is in the reciprocal vectors of the cell that is given."], "caution": "Some of these results are doubtful; see the notes after them.", "values": {"electron_frohlich_coupling": 0.904, "electron_polaron_binding_meV": 25, "electron_polaron_mass_m_e": 0.51, "hole_frohlich_coupling": 1.41, "hole_polaron_binding_meV": 40, "hole_polaron_mass_m_e": 1.9, "mean_longitudinal_polar_phonon_meV": 28}, "structure": {"cell": {"a": 7.906, "b": 19.331, "c": 7.878, "beta": 112.82}, "sites": [["Ba", "4e", 0.1813, 0.1955, 0.0515], ["Ba", "4e", 0.233, 0.0614, 0.5481], ["Ba", "4e", 0.2968, 0.688, 0.9302], ["Sn", "4e", 0.2276, 0.5055, 0.5542], ["Sn", "4e", 0.3542, 0.6203, 0.413], ["P", "4e", 0.0268, 0.5571, 0.7099], ["P", "4e", 0.0694, 0.6793, 0.1989], ["P", "4e", 0.4421, 0.1897, 0.8166], ["P", "4e", 0.4688, 0.072, 0.2811]], "relaxed_in": "r²SCAN+rVV10", "starting_structure": "a measured one from the Crystallography Open Database"}, "ground_state": {"method": "r²SCAN+rVV10", "program": "dft", "energy_above_hull_meV_per_atom": 0, "magnetic_order": "none"}, "notes_on_the_results": {"notes": ["ε∞ is 8.93 and ε₀ is 17.4, and 1/ε∞ − 1/ε₀, as a mean over directions, is 0.0546. The longitudinal polar modes that screen most lie between 13 and 41 meV. One mean stands for them only roughly.", "Electrons, at Γ: the conductivity mass is 0.41, and α uses ⟨√m⟩² = 0.53. Summed over the polar modes, α is 0.90, and with a mean phonon of 28 meV the length √(ħ/2mω) is 16.0 Å. The polaron is bound by 25.5 meV, and its mass is 0.51. With the band's anisotropy, the coupling adds to the polaron's mass, to first order, as α = 1.21 would in a round band. By direction and band, the masses run from about 0.17 to 1.4 or more, so one mass stands for them only roughly.", "Holes, at a point near k = (0.42, 0, −0.08): the conductivity mass is 1.4, and α uses ⟨√m⟩² = 1.3. Summed over the polar modes, α is 1.41, and with a mean phonon of 28 meV the length √(ħ/2mω) is 10.3 Å. The polaron is bound by 39.8 meV, and its mass is 1.9. With the band's anisotropy, the coupling adds to the polaron's mass, to first order, as α = 1.60 would in a round band. Another valley at a point near k = (0.01, 0.31, 0.01), 0.08 eV further from the gap, is left out.", "Each band within 0.12 eV of an edge is calculated out to 0.4 Å⁻¹ from it, and interpolated smoothly between the calculated directions. The conductivity mass is from the carriers' mean squared speed in those bands, by Boltzmann's weights. Their kT is set to two fifths of the phonons' energy, so that a parabolic band's current would be carried at that energy.", "For the coupling and the range of masses, a band is taken as a parabola in each direction, which understates α and the polaron's mass where it flattens further out. Where it doesn't reach the phonons' energy, the parabola is fitted where it comes nearest to that, and is rough. In the coupling, a split-off band counts by its Boltzmann factor at 300 K, or is left out if it's over 0.04 eV away and flat in some direction. A polaron's mass is the conductivity mass times the factor that Feynman's whole solution gives for the ellipsoid that best fits its band.", "With so narrow a calculated gap, ε∞ and a light band's mass can be far off, and the polarons' values with them.", "The remaining notes are on the crystal's structure and ground state.", "At its size, the gap in r²SCAN+rVV10 is typically 20 to 40% too narrow, by our tests, and can be under half the real one."]}, "run_times": {"this_property": ["r²SCAN+rVV10 finite-difference Γ-point phonons with their ground state (36 atoms, 24 k-points): 16 min on 16 vCPUs (Intel Xeon 6975P-C).", "r²SCAN DFPT permittivity and Born charges with their ground state (36 atoms, 24 k-points, further k-points of its own for the field's response): 3.0 min on 16 vCPUs (AMD EPYC).", "r²SCAN+rVV10 single point with band energies, 6 runs (36 atoms, 24 k-points): from 16 s (bands at 1 k-point) to 2.5 min (bands at 105 k-points) on 16 vCPUs (Intel Xeon), summing to 5.7 min.", "Together these used 6.6 vCPU-hours."]}}